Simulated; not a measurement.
{"formula": "LiPN2", "space_group": "P4_32_12", "property": "relaxed structure and formation energy", "method": {"name": "r²SCAN", "program": "dft", "known_error": "On compounds other than oxides and halides in our tests, it missed measured formation enthalpies by 0.06 eV per atom and volumes by 1.6% on average. Its competing phases and elements may have used any of our builds. Put on one zero, their energies agreed within 0.13 meV per atom in nine of ten, but about one magnetic run in fifty ended in another state."}, "notes": ["A learned potential took the relaxation's first steps, and DFT finished it. No distortion of lower symmetry was looked for, except any that an order of spins or orbitals brings, so the crystal may be unstable against one.", "The hull is built from a list of measured and predicted phases of these elements, in the same method. Most of those were relaxed by a learned potential and then loosely by DFT, which in a few left the potential's cell as it was.", "The formation energy is relative to bcc Li, black P (measured enthalpies usually start from red P or else from white P, which lies higher) and N₂ molecules.", "The gap in r²SCAN is typically 20 to 30% too narrow, by our tests."], "structure": {"cell": {"a": 4.829, "c": 6.44}, "sites": [["Li", "4a", 0.1998, 0.1998, 0], ["P", "4a", 0.8137, 0.8137, 0], ["N", "8b", 0.1474, 0.7754, 0.0409]], "relaxed_in": "r²SCAN", "before_relaxation": {"source": "a calculated one from the Open Quantum Materials Database", "space_group": "P4_32_12", "cell": {"a": 4.831, "c": 6.453}, "sites": [["Li", "4a", 0.2004, 0.2004, 0], ["P", "4a", 0.8134, 0.8134, 0], ["N", "8b", 0.1482, 0.7749, 0.0398]]}}, "values": {"formation_energy_eV_per_atom": -0.946, "energy_above_hull_meV_per_atom": 19, "cohesive_energy_eV_per_atom": 4.58, "band_gap_eV": 5.0, "gap_is_direct": false, "least_direct_gap_eV": 5.07, "density_g_per_cm3": 2.92, "volume_Å3_per_atom": 9.39, "magnetic_order": "none", "dimensions_of_bonding": 3, "is_polar": false, "nearest_neighbours_Å": {"P–N": 1.63, "Li–N": 2.05}, "neighbours": {"Li": "6 N (2 at 2.05, 2 at 2.08 and 2 at 2.80 Å)", "P": "4 N (2 at 1.63 and 2 at 1.64 Å)", "N": "2 P at 1.63 and 1.64 Å (130° apart) and 3 Li (1 at 2.05, 1 at 2.08 and 1 at 2.80 Å)"}, "shortest_distances_of_other_pairs_Å": {"Li–P": 2.64, "Li–Li": 2.94}, "lowest_mixture_of_other_formulas": [{"formula": "LiP4N7", "space_group": "C2/c", "share_of_atoms": 0.5, "formation_energy_eV_per_atom": -0.615, "structure_is_by_analogy": true}, {"formula": "Li5P2N5", "space_group": "Pnma", "share_of_atoms": 0.5, "formation_energy_eV_per_atom": -0.891, "structure_is_from": "the Materials Project"}], "energy_above_that_mixture_meV_per_atom": -193}, "measured": ["Measured on LiPN2 (I-42d): volume 9.31 Å³/atom (diffraction)."], "notes_on_the_results": {"notes": ["Through its 6 N, Li shares edges with 4 Li and 3 P, and corners with 4 Li (Li–N–Li 162°) and 6 P. Through its 4 N, P shares edges with 3 Li, and corners with 6 Li and 4 P (P–N–P 130°).", "The crystal lies 19 meV per atom above another structure of this formula, a measured one (COD 1540914) in space group I-42d. That structure has a formation energy of −0.965 eV per atom and 9.3 Å³ per atom, and is listed with 8 atoms in its primitive cell. On its own mesh of k-points, that structure's gap is 4.3 eV in r²SCAN.", "No moments survive from a start with parallel spins.", "The band gap is indirect, from Γ to a point near k = (0, 0, 0.19). At their nearest, the two edges' k-points lie 0.18 Å⁻¹ apart. The least direct gap lies at a point near k = (0, 0, 0.12). Here k is in the reciprocal axes of the conventional cell."]}, "run_times": {"relaxation_and_ground_state": ["The learned potential PET-MAD, first guess at the structure, which DFT may not use (16 atoms): 12 s on 4 vCPUs (AMD EPYC).", "r²SCAN single point, 2 runs (16 atoms): 16 s (64 k-points, spin-polarised) and 20 s (256 k-points) on 4 vCPUs (Intel Xeon).", "r²SCAN relaxation (16 atoms, 64 k-points, 5 steps): 16 s on 4 vCPUs (Intel Xeon).", "r²SCAN single point with band energies, 3 runs (16 atoms, 64 k-points): from 10 s (bands at 10 k-points) to 20 s (bands at 62 k-points) on 4 vCPUs (Intel Xeon), summing to 40 s.", "Together these used 6.9 vCPU-minutes."]}}